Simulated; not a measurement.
{"formula": "Al2(SeO4)3", "space_group": "R-3", "property": "surface energy and band edges", "of": {"face": "(0 0 0 1)", "termination": "Al, with 3 O at 1.00 Å and 3 O at 2.29 Å beneath it as cut"}, "method": {"name": "r²SCAN on a slab, with HSE06 for the band edges that are marked so", "program": "dft", "known_error": "In our tests on ten faces, ionisation energies were on average 0.4 eV off in HSE06 and 0.8 in r²SCAN, and up to 1.1 and 1.7 too low (MgO), and seven faces' affinities 0.3 and 0.4 eV off on average, and up to 0.9 and 1.2; the surface energy is untested."}, "notes": ["The band edges are the crystal's own, and leave out the face's states in the gap.", "The cut isn't flat, but goes round some atoms.", "The cut breaks 10.0 Al–O (1.89 Å) bonds per nm², for the two new faces together.", "The slab is bare and stoichiometric. A learned potential (PET-OMat) chose its cut and starting positions, from which r²SCAN relaxed it, with its middle held. A reconstruction may have been missed.", "The remaining notes are on the crystal's structure and ground state.", "The gap in r²SCAN is typically 20 to 30% too narrow, by our tests."], "caution": "Some of these results are doubtful; see the notes after them.", "values": {"surface_energy_J_per_m2": 0.77, "ionisation_energy_eV": 9.47, "electron_affinity_eV": 5.11, "ionisation_energy_hse06_eV": 10.41, "electron_affinity_hse06_eV": 4.71, "gap_at_face_eV": 3.91, "filled_surface_states_above_valence_top_eV": 0.46, "tensile_surface_stress_averaged_over_directions_N_per_m": -0.8, "outer_atoms_move_out_from_slab_middle_A": {"Al": -1.76}}, "structure": {"cell": {"a": 8.309, "c": 22.288}, "sites": [["Al", "6c", 0, 0, 0.1422], ["Al", "6c", 0, 0, 0.3514], ["Se", "18f", 0.0024, 0.2871, 0.7489], ["O", "18f", 0.0151, 0.8164, 0.1872], ["O", "18f", 0.0343, 0.1914, 0.0886], ["O", "18f", 0.0895, 0.2149, 0.3998], ["O", "18f", 0.0928, 0.2156, 0.6969]], "relaxed_in": "r²SCAN", "starting_structure": "a calculated one from the Materials Project", "slab": {"atoms": 102, "thickness_A": 22.3, "surface_cell": {"a": 8.31, "b": 8.31, "gamma": 120.0}}}, "ground_state": {"method": "r²SCAN", "program": "dft", "energy_above_hull_meV_per_atom": 0, "magnetic_order": "none"}, "notes_on_the_results": {"notes": ["Relaxing moves Al atoms by up to 1.8 Å, so the values are of a face that has rearranged, and may no longer end as it was cut.", "The remaining notes are on the crystal's structure and ground state.", "Learned potentials relaxed some other structures of this formula and put them higher, and DFT didn't calculate them, so one may still be lower."]}, "run_times": {"this_property": ["The learned potential PET-OMat, first guess at the structure, which DFT may not use (34 atoms): 8 s on 4 vCPUs (Intel Xeon).", "The learned potential PET-OMat, screening and relaxations of candidate slabs, 4 runs: from 3.7 min (at most 128 atoms, 1 face) to 12 min (at most 128 atoms, 9 faces) on 16 vCPUs (AMD EPYC), summing to 30 min.", "r²SCAN relaxation in a fixed cell, 6 runs (4 k-points, cell with vacuum): from 15 s (68 atoms, 6 steps) to 78 s (170 atoms, 7 steps) on 16 vCPUs, summing to 4.3 min.", "r²SCAN single point, 8 runs (cell with vacuum): from 15 s (102 atoms, 2 k-points) to 75 s (102 atoms, 9 k-points) on 16 vCPUs, summing to 5.3 min.", "r²SCAN single point, 4 runs: from 44 s (68 atoms, 4 k-points, cell with vacuum) to 78 s (34 atoms, 36 k-points) on 4 vCPUs (Intel Xeon), summing to 4.5 min.", "r²SCAN single point with band energies, 3 runs (cell with vacuum): from 38 s (102 atoms, 9 k-points, bands at 8 k-points) to 2.9 min (170 atoms, 6 k-points, bands at 17 k-points) on 16 vCPUs (AMD EPYC), summing to 5.0 min.", "r²SCAN single point with band energies (34 atoms, 16 k-points, bands at 1 k-point): 25 s on 4 vCPUs (Intel Xeon).", "HSE06 single point with band energies (34 atoms, 16 k-points, bands at 1 k-point): 20 s on 16 vCPUs (AMD EPYC).", "HSE06 single point, 3 runs (cell with vacuum): from 28 s (68 atoms, 4 k-points) to 1.9 min (102 atoms, 2 k-points) on 16 vCPUs, summing to 3.8 min.", "Together these used 13 vCPU-hours.", "These runs were for 3 cuts of its faces together."]}}